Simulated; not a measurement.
{"formula": "ZnBeSe2", "space_group": "Pna2_1", "property": "Seebeck coefficient against doping and temperature", "of": {"carriers": "electrons"}, "method": {"name": "Boltzmann equation at a constant relaxation time, on HSE06's bands with spin–orbit coupling, as our own script fitted them to its levels and r²SCAN's", "program": "The DFT code and BoltzTraP2 26.3.1", "known_error": "In our only tests with gaps over 1 eV in r²SCAN, on three oxides and TiCoSb, whose gaps reach 2.2 eV, it fell short of all 14 measured coefficients, typically by a third."}, "notes": ["BoltzTraP2 interpolated the bands from 153 k-points that symmetry leaves distinct, and misses further points near the edges by about 2 meV.", "Each mass is that of one parabolic band with as many electrons and the same conductivity or Seebeck coefficient.", "The values without an axis are for grains of all orientations side by side.", "While one sign of carrier conducts, the coefficient depends on how the relaxation time changes with energy, and not on its length. The second set of values has scattering in proportion to the density of states, which in doped crystals missed measurements by more, nearly always falling short, and sometimes had the wrong sign.", "Doping only moves the Fermi level in the static crystal's bands, which is crude at 10²¹ per cm³. Phonon drag and polarons are left out, and whether the crystal can be so doped or so heated isn't calculated.", "The remaining notes are on the crystal's structure and ground state.", "The gap in r²SCAN is typically 20 to 30% too narrow, by our tests."], "structure": {"cell": {"a": 6.584, "b": 7.651, "c": 6.283}, "sites": [["Zn", "4a", 0.0872, 0.1239, 0], ["Be", "4a", 0.0776, 0.6255, 0.0015], ["Se", "4a", 0.0683, 0.6108, 0.6435], ["Se", "4a", 0.0976, 0.1392, 0.6108]], "relaxed_in": "r²SCAN", "starting_structure": "a calculated one from the Alexandria database"}, "values": {"net_doping_per_cm3": [1e+18, 1e+19, 1e+20, 1e+21], "seebeck_coefficient_microvolt_per_K": {"300 K": [-293, -129, -114, -51], "600 K": [-471, -296, -196, -95], "900 K": [-618, -427, -266, -130]}, "seebeck_coefficient_with_scattering_by_density_of_states_microvolt_per_K": {"300 K": [-236, -78, 57, -10], "600 K": [-341, -155, -7, -5], "900 K": [-435, -241, -70, -2]}, "seebeck_coefficient_by_axis_microvolt_per_K": {"a": {"300 K": [-288, -122, -82, -56], "600 K": [-436, -258, -159, -104], "900 K": [-582, -391, -240, -141]}, "b": {"300 K": [-293, -129, -120, -66], "600 K": [-483, -310, -216, -117], "900 K": [-647, -455, -294, -154]}, "c": {"300 K": [-296, -134, -125, -35], "600 K": [-482, -306, -196, -67], "900 K": [-611, -418, -250, -96]}}, "conductivity_over_relaxation_time_1e18_per_ohm_m_s": {"300 K": [0.13, 1.3, 9.0, 57], "600 K": [0.11, 1.0, 7.8, 53], "900 K": [0.075, 0.73, 6.5, 48]}, "conductivity_over_relaxation_time_by_axis_1e18_per_ohm_m_s": {"a": {"300 K": [0.11, 1.1, 5.7, 24], "600 K": [0.079, 0.72, 4.6, 24], "900 K": [0.047, 0.45, 3.6, 23]}, "b": {"300 K": [0.13, 1.3, 9.2, 72], "600 K": [0.11, 1.0, 8.5, 70], "900 K": [0.085, 0.84, 7.7, 67]}, "c": {"300 K": [0.15, 1.5, 12, 76], "600 K": [0.13, 1.2, 10, 65], "900 K": [0.093, 0.91, 8.2, 54]}}, "fermi_level_above_the_conduction_band_bottom_eV": {"300 K": [-0.02, 0.07, 0.22, 0.38], "600 K": [-0.12, 0.01, 0.17, 0.36], "900 K": [-0.28, -0.1, 0.1, 0.33]}, "conductivity_mass_in_electron_masses": {"300 K": [0.21, 0.22, 0.31, 0.49], "600 K": [0.27, 0.28, 0.36, 0.53], "900 K": [0.38, 0.38, 0.43, 0.59]}, "seebeck_mass_in_electron_masses": {"300 K": [0.21, 0.23, 0.91, 1.7], "600 K": [0.42, 0.49, 1.0, 1.7], "900 K": [0.88, 0.92, 1.2, 1.7]}, "highest_power_factor_over_relaxation_time_1e10_W_per_m_K2_s": {"300 K": 18, "600 K": 50, "900 K": 82}, "doping_at_that_power_factor_per_cm3": {"300 K": 4e+20, "600 K": 6e+20, "900 K": 8e+20}, "seebeck_coefficient_at_that_power_factor_microvolt_per_K": {"300 K": -84, "600 K": -121, "900 K": -143}, "with_a_coefficient_of_at_least_100_microvolt_per_K": {"highest_power_factor_over_relaxation_time_1e10_W_per_m_K2_s": {"300 K": 17}, "doping_at_that_power_factor_per_cm3": {"300 K": 2e+20}, "seebeck_coefficient_at_that_power_factor_microvolt_per_K": {"300 K": -100}}, "gap_of_these_bands_eV": 3.5}, "ground_state": {"method": "r²SCAN", "program": "dft", "energy_above_hull_meV_per_atom": 13, "magnetic_order": "none"}, "notes_on_the_results": {"notes": ["The bands are r²SCAN's, corrected by a fit to HSE06's own levels at 38 k-points. Near the edges the fit misses a point that is left out of it by about 2 meV, on average.", "The bands have a gap of 3.50 eV, against a gap of 3.04 eV in r²SCAN with spin–orbit coupling.", "Within 0.3 eV of their bottom, the conduction bands have minima at Γ (one valley), at a point near k = (0.03, 0, 0.37) (2 valleys, 0.20 eV higher) and at a point near k = (0.5, 0.04, 0.35) (2 valleys, shared by 2 bands, 0.23 eV higher). Here k is in the reciprocal axes of the conventional cell. Valleys with a barrier of under 15 meV between them count as one.", "The highest power factor is sought among the dopings of 10¹⁷ to 10²¹ per cm³ that give the coefficient the carriers' own sign, and leave the Fermi level within 0.5 eV of the gap. At 300 K its coefficient is under 100 μV/K in size, so the carriers' own conduction of heat would leave a poor thermoelectric."]}, "run_times": {"this_property": ["r²SCAN+SOC single point with band energies, 8 runs (16 atoms, 36 k-points): from 17 s (bands at 4 k-points) to 52 s (bands at 56 k-points) on 16 vCPUs (AMD EPYC), summing to 4.7 min.", "Gaussian-process model of a hybrid's correction to the bands, 3 runs: 1 to 2 s each on 4 vCPUs (AMD EPYC), summing to 5 s.", "HSE06+SOC single point with band energies, 5 runs (16 atoms, 3×3×3 k-mesh, bands at 6 k-points, light settings): 98 s to 2.2 min each on 32 vCPUs (AMD EPYC), summing to 10 min.", "BoltzTraP2, band interpolation and Boltzmann transport (16 atoms, 22 bands, 153 irreducible k-points): 12 s on 4 vCPUs (AMD EPYC).", "BoltzTraP2, band interpolation and search for valleys (16 atoms, 22 bands, 153 irreducible k-points): 6 s on 4 vCPUs (AMD EPYC).", "Together these used 6.6 vCPU-hours."]}}